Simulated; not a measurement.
{"material": "amorphous Hf₀.₅Y₀.₅O₁.₀₇N₀.₄₆ on GaN", "family": "amorphous insulators on GaN and silicon carbide", "design": {"channel": "GaN", "host": "Y", "guest": "Hf", "share": 0.5, "nitrogen": 0.3}, "what": "one periodic stack of amorphous Hf₀.₅Y₀.₅O₁.₀₇N₀.₄₆ and GaN(0001), with two interfaces", "formula": "Ga120Hf21Y21H18N141O51", "method": "Quenched from the melt with the learned potential PET-MAD, and partly relaxed in r²SCAN with the channel's inner planes held. The barriers use this stack's line-up, HSE06 edges for the channel, and dielectric-dependent PBE0 edges for the vibrating glass. The channel is two mirrored halves, whose backs are capped with hydrogen and face each other across a gap.", "check_against_measurements": {"summary": "Barriers for holes were compared with 18 photoemission values from three groups, mostly of simple oxides on GaN. A change of insulator within one group's values was 0.63 eV off, against 1.03 eV for predicting no change, but among the metal oxides alone it was hardly better than predicting no change. Barriers for electrons failed the same check (1.6 eV off, no better than no change), and oxynitrides, the interface's own dipole and the other properties are unchecked.", "properties": {"barrier for holes": {"bar": "missed, with an error in a change of 0.63 eV, where 0.5 was allowed and predicting no change gives 1.03", "least_change_taken_as_resolved": "0.65 eV"}}, "failed": {"barrier for electrons": "an error in a change of 1.63 eV, against a bar of 0.50 and 1.60 for predicting no change"}}, "known_limit": "Against 12 measured cases on GaN and SiC, ten of this method's conduction edges were within about 0.8 eV, as often high as low. MgO's was about 3 eV too low, and that of an oxide of Al and Ti 1.5 eV too high. So a change in the barrier for electrons between insulators was no better than predicting none.", "caveats": ["By our own rule, a cell is partly crystallised if its cations' strongest Bragg peak is over half a perfect crystal's. Glassy ones have 0.15 to 0.4 of it, and some lie between.", "The hybrid's gaps of these glasses can miss those of real films by about 2 eV either way. Silica's is 9.9 eV against a measured 8.9 (Afanas'ev and Stesmans, 2000), and MgO's barriers on GaN are 2.3 eV for holes and 0.1 for electrons, against a measured 1.2 and 2.8 (Supardan and colleagues, 2019)."], "against_photoemission": "This very pair wasn't compared. In the check's HfO₂ on GaN, the barrier for holes is 0.31 eV above the median of 2 series of measurements (whose values span 1.3 eV). Nitrogen moves the valence edge, and this design may miss by another amount.", "quench_ps": 13.8, "partly_crystallised": false, "strongest_bragg_peak_of_the_cations": 0.29, "barriers_ev": {"electrons": 0.496, "holes": 0.523}, "r2scan_gap_at_one_k_point_ev": 1.935, "largest_force_left_ev_angstrom": 0.299, "structure_from_learned_potential": {"lattice_angstrom": [[9.567, 5.524, 0.0], [-9.567, 5.524, 0.0], [0.0, 0.0, 45.554]], "sites_fractional": [["Ga", 0.0022, 0.5206, 0.6146], ["Ga", 0.1508, 0.8149, 0.6151], ["Ga", 0.01, 0.0039, 0.6146], ["Ga", 0.172, 0.3398, 0.6159], ["Ga", 0.3256, 0.6637, 0.6174], ["Ga", 0.3305, 0.1624, 0.6161], ["Ga", 0.5062, 0.5071, 0.6195], ["Ga", 0.6677, 0.8288, 0.6175], ["Ga", 0.5043, 0.0102, 0.614], ["Ga", 0.664, 0.3359, 0.6154], ["Ga", 0.8531, 0.6721, 0.6134], ["Ga", 0.8381, 0.1762, 0.6155], ["N", 0.1734, 0.6671, 0.5985], ["N", 0.3259, 0.9916, 0.6029], ["N", 0.1701, 0.173, 0.6015], ["N", 0.3412, 0.5065, 0.6032], ["N", 0.5004, 0.8343, 0.604], ["N", 0.4962, 0.3344, 0.6031], ["N", 0.6758, 0.6669, 0.6031], ["N", 0.8364, 0.0041, 0.6041], ["N", 0.6719, 0.1743, 0.6008], ["N", 0.8269, 0.495, 0.5994], ["N", 0.0042, 0.842, 0.5985], ["N", 0.0041, 0.3457, 0.6031], ["Ga", 0.1679, 0.6668, 0.5573], ["Ga", 0.3314, 0.9982, 0.5593], ["Ga", 0.1674, 0.1676, 0.5588], ["Ga", 0.3351, 0.5015, 0.5597], ["Ga", 0.4993, 0.8325, 0.5599], ["Ga", 0.4996, 0.3342, 0.5597], ["Ga", 0.6674, 0.666, 0.5596], ["Ga", 0.8335, 0.0, 0.5597], ["Ga", 0.6679, 0.1684, 0.5583], ["Ga", 0.8322, 0.4987, 0.5577], ["Ga", 0.0006, 0.8344, 0.5571], ["Ga", 0.0009, 0.3357, 0.5594], ["N", 0.0, 0.5, 0.5449], ["N", 0.1667, 0.8333, 0.5449], ["N", 0.0, 0.0, 0.5449], ["N", 0.1667, 0.3333, 0.5449], ["N", 0.3333, 0.6667, 0.5449], ["N", 0.3333, 0.1667, 0.5449], ["N", 0.5, 0.5, 0.5449], ["N", 0.6667, 0.8333, 0.5449], ["N", 0.5, 0.0, 0.5449], ["N", 0.6667, 0.3333, 0.5449], ["N", 0.8333, 0.6667, 0.5449], ["N", 0.8333, 0.1667, 0.5449], ["Ga", 0.0, 0.5, 0.5019], ["Ga", 0.1667, 0.8333, 0.5019], ["Ga", 0.0, 0.0, 0.5019], ["Ga", 0.1667, 0.3333, 0.5019], ["Ga", 0.3333, 0.6667, 0.5019], ["Ga", 0.3333, 0.1667, 0.5019], ["Ga", 0.5, 0.5, 0.5019], ["Ga", 0.6667, 0.8333, 0.5019], ["Ga", 0.5, 0.0, 0.5019], ["Ga", 0.6667, 0.3333, 0.5019], ["Ga", 0.8333, 0.6667, 0.5019], ["Ga", 0.8333, 0.1667, 0.5019], ["N", 0.1667, 0.6667, 0.4878], ["N", 0.3333, 1.0, 0.4878], ["N", 0.1667, 0.1667, 0.4878], ["N", 0.3333, 0.5, 0.4878], ["N", 0.5, 0.8333, 0.4878], ["N", 0.5, 0.3333, 0.4878], ["N", 0.6667, 0.6667, 0.4878], ["N", 0.8333, 1.0, 0.4878], ["N", 0.6667, 0.1667, 0.4878], ["N", 0.8333, 0.5, 0.4878], ["N", 0.0, 0.8333, 0.4878], ["N", 1.0, 0.3333, 0.4878], ["Ga", 0.1667, 0.6667, 0.4449], ["Ga", 0.3333, 1.0, 0.4449], ["Ga", 0.1667, 0.1667, 0.4449], ["Ga", 0.3333, 0.5, 0.4449], ["Ga", 0.5, 0.8333, 0.4449], ["Ga", 0.5, 0.3333, 0.4449], ["Ga", 0.6667, 0.6667, 0.4449], ["Ga", 0.8333, 1.0, 0.4449], ["Ga", 0.6667, 0.1667, 0.4449], ["Ga", 0.8333, 0.5, 0.4449], ["Ga", 0.0, 0.8333, 0.4449], ["Ga", 1.0, 0.3333, 0.4449], ["N", 0.0, 0.5, 0.4308], ["N", 0.1667, 0.8333, 0.4308], ["N", 0.0, 0.0, 0.4308], ["N", 0.1667, 0.3333, 0.4308], ["N", 0.3333, 0.6667, 0.4308], ["N", 0.3333, 0.1667, 0.4308], ["N", 0.5, 0.5, 0.4308], ["N", 0.6667, 0.8333, 0.4308], ["N", 0.5, 0.0, 0.4308], ["N", 0.6667, 0.3333, 0.4308], ["N", 0.8333, 0.6667, 0.4308], ["N", 0.8333, 0.1667, 0.4308], ["Ga", 0.0, 0.5, 0.3879], ["Ga", 0.1667, 0.8333, 0.3879], ["Ga", 0.0, 0.0, 0.3879], ["Ga", 0.1667, 0.3333, 0.3879], ["Ga", 0.3333, 0.6667, 0.3879], ["Ga", 0.3333, 0.1667, 0.3879], ["Ga", 0.5, 0.5, 0.3879], ["Ga", 0.6667, 0.8333, 0.3879], ["Ga", 0.5, 0.0, 0.3879], ["Ga", 0.6667, 0.3333, 0.3879], ["Ga", 0.8333, 0.6667, 0.3879], ["Ga", 0.8333, 0.1667, 0.3879], ["N", 0.1667, 0.6667, 0.3738], ["N", 0.3333, 1.0, 0.3738], ["N", 0.1667, 0.1667, 0.3738], ["N", 0.3333, 0.5, 0.3738], ["N", 0.5, 0.8333, 0.3738], ["N", 0.5, 0.3333, 0.3738], ["N", 0.6667, 0.6667, 0.3738], ["N", 0.8333, 1.0, 0.3738], ["N", 0.6667, 0.1667, 0.3738], ["N", 0.8333, 0.5, 0.3738], ["N", 0.0, 0.8333, 0.3738], ["N", 1.0, 0.3333, 0.3738], ["H", 0.3333, 1.0, 0.3514], ["H", 0.1667, 0.1667, 0.3514], ["H", 0.3333, 0.5, 0.3514], ["H", 0.5, 0.8333, 0.3514], ["H", 0.6667, 0.6667, 0.3514], ["H", 0.6667, 0.1667, 0.3514], ["H", 0.8333, 0.5, 0.3514], ["H", 0.0, 0.8333, 0.3514], ["H", 1.0, 0.3333, 0.3514], ["Ga", 0.0, 0.5025, 0.9997], ["Ga", 0.1623, 0.8339, 0.0026], ["Ga", 0.9978, 0.0056, 0.999], ["Ga", 0.1649, 0.3323, 0.9978], ["Ga", 0.3353, 0.6712, 0.002], ["Ga", 0.328, 0.166, 0.0005], ["Ga", 0.4968, 0.4983, 0.0003], ["Ga", 0.6648, 0.8368, 0.9973], ["Ga", 0.496, 0.0039, 0.0039], ["Ga", 0.6663, 0.3352, 0.0012], ["Ga", 0.833, 0.6693, 0.9998], ["Ga", 0.8289, 0.1661, 0.0023], ["N", 0.1656, 0.6678, 0.0148], ["N", 0.3266, 0.0008, 0.0156], ["N", 0.1636, 0.1685, 0.0142], ["N", 0.331, 0.4996, 0.0138], ["N", 0.5026, 0.838, 0.0145], ["N", 0.4975, 0.3317, 0.0141], ["N", 0.6645, 0.6683, 0.0123], ["N", 0.8287, 0.9988, 0.0141], ["N", 0.6657, 0.1705, 0.0159], ["N", 0.8338, 0.5038, 0.0137], ["N", 0.9949, 0.8363, 0.014], ["N", 0.9994, 0.3349, 0.0132], ["Ga", 0.1665, 0.6666, 0.0575], ["Ga", 0.3322, 0.0005, 0.058], ["Ga", 0.166, 0.1669, 0.0568], ["Ga", 0.3327, 0.4991, 0.0568], ["Ga", 0.5014, 0.8337, 0.0573], ["Ga", 0.4995, 0.3328, 0.0571], ["Ga", 0.6665, 0.6674, 0.0563], ["Ga", 0.8325, 0.999, 0.0568], ["Ga", 0.6671, 0.1676, 0.0581], ["Ga", 0.8339, 0.5008, 0.057], ["Ga", 0.9989, 0.8341, 0.057], ["Ga", 0.0009, 0.3339, 0.0566], ["N", 0.0, 0.5, 0.0711], ["N", 0.1667, 0.8333, 0.0711], ["N", 0.0, 0.0, 0.0711], ["N", 0.1667, 0.3333, 0.0711], ["N", 0.3333, 0.6667, 0.0711], ["N", 0.3333, 0.1667, 0.0711], ["N", 0.5, 0.5, 0.0711], ["N", 0.6667, 0.8333, 0.0711], ["N", 0.5, 0.0, 0.0711], ["N", 0.6667, 0.3333, 0.0711], ["N", 0.8333, 0.6667, 0.0711], ["N", 0.8333, 0.1667, 0.0711], ["Ga", 0.0, 0.5, 0.114], ["Ga", 0.1667, 0.8333, 0.114], ["Ga", 0.0, 0.0, 0.114], ["Ga", 0.1667, 0.3333, 0.114], ["Ga", 0.3333, 0.6667, 0.114], ["Ga", 0.3333, 0.1667, 0.114], ["Ga", 0.5, 0.5, 0.114], ["Ga", 0.6667, 0.8333, 0.114], ["Ga", 0.5, 0.0, 0.114], ["Ga", 0.6667, 0.3333, 0.114], ["Ga", 0.8333, 0.6667, 0.114], ["Ga", 0.8333, 0.1667, 0.114], ["N", 0.1667, 0.6667, 0.1281], ["N", 0.3333, 1.0, 0.1281], ["N", 0.1667, 0.1667, 0.1281], ["N", 0.3333, 0.5, 0.1281], ["N", 0.5, 0.8333, 0.1281], ["N", 0.5, 0.3333, 0.1281], ["N", 0.6667, 0.6667, 0.1281], ["N", 0.8333, 1.0, 0.1281], ["N", 0.6667, 0.1667, 0.1281], ["N", 0.8333, 0.5, 0.1281], ["N", 0.0, 0.8333, 0.1281], ["N", 1.0, 0.3333, 0.1281], ["Ga", 0.1667, 0.6667, 0.171], ["Ga", 0.3333, 1.0, 0.171], ["Ga", 0.1667, 0.1667, 0.171], ["Ga", 0.3333, 0.5, 0.171], ["Ga", 0.5, 0.8333, 0.171], ["Ga", 0.5, 0.3333, 0.171], ["Ga", 0.6667, 0.6667, 0.171], ["Ga", 0.8333, 1.0, 0.171], ["Ga", 0.6667, 0.1667, 0.171], ["Ga", 0.8333, 0.5, 0.171], ["Ga", 0.0, 0.8333, 0.171], ["Ga", 1.0, 0.3333, 0.171], ["N", 0.0, 0.5, 0.1851], ["N", 0.1667, 0.8333, 0.1851], ["N", 0.0, 0.0, 0.1851], ["N", 0.1667, 0.3333, 0.1851], ["N", 0.3333, 0.6667, 0.1851], ["N", 0.3333, 0.1667, 0.1851], ["N", 0.5, 0.5, 0.1851], ["N", 0.6667, 0.8333, 0.1851], ["N", 0.5, 0.0, 0.1851], ["N", 0.6667, 0.3333, 0.1851], ["N", 0.8333, 0.6667, 0.1851], ["N", 0.8333, 0.1667, 0.1851], ["Ga", 0.0, 0.5, 0.2281], ["Ga", 0.1667, 0.8333, 0.2281], ["Ga", 0.0, 0.0, 0.2281], ["Ga", 0.1667, 0.3333, 0.2281], ["Ga", 0.3333, 0.6667, 0.2281], ["Ga", 0.3333, 0.1667, 0.2281], ["Ga", 0.5, 0.5, 0.2281], ["Ga", 0.6667, 0.8333, 0.2281], ["Ga", 0.5, 0.0, 0.2281], ["Ga", 0.6667, 0.3333, 0.2281], ["Ga", 0.8333, 0.6667, 0.2281], ["Ga", 0.8333, 0.1667, 0.2281], ["N", 0.1667, 0.6667, 0.2421], ["N", 0.3333, 1.0, 0.2421], ["N", 0.1667, 0.1667, 0.2421], ["N", 0.3333, 0.5, 0.2421], ["N", 0.5, 0.8333, 0.2421], ["N", 0.5, 0.3333, 0.2421], ["N", 0.6667, 0.6667, 0.2421], ["N", 0.8333, 1.0, 0.2421], ["N", 0.6667, 0.1667, 0.2421], ["N", 0.8333, 0.5, 0.2421], ["N", 0.0, 0.8333, 0.2421], ["N", 1.0, 0.3333, 0.2421], ["H", 0.3333, 1.0, 0.2645], ["H", 0.1667, 0.1667, 0.2645], ["H", 0.3333, 0.5, 0.2645], ["H", 0.5, 0.8333, 0.2645], ["H", 0.6667, 0.6667, 0.2645], ["H", 0.6667, 0.1667, 0.2645], ["H", 0.8333, 0.5, 0.2645], ["H", 0.0, 0.8333, 0.2645], ["H", 1.0, 0.3333, 0.2645], ["N", 0.1062, 0.2041, 0.8287], ["N", 0.7543, 0.189, 0.8992], ["Hf", 0.4354, 0.2499, 0.8704], ["O", 0.9785, 0.0204, 0.9594], ["O", 0.2016, 0.0422, 0.7831], ["Hf", 0.0171, 0.685, 0.9341], ["O", 0.6641, 0.8342, 0.9556], ["Hf", 0.7951, 0.015, 0.7394], ["O", 0.9998, 0.8865, 0.8361], ["N", 0.1525, 0.4413, 0.723], ["N", 0.6236, 0.9186, 0.7655], ["O", 0.3968, 0.2155, 0.8255], ["O", 0.541, 0.2154, 0.7163], ["O", 0.8609, 0.1895, 0.6575], ["Hf", 0.036, 0.3373, 0.6833], ["O", 0.3511, 0.6868, 0.9621], ["O", 0.0285, 0.983, 0.6549], ["O", 0.0025, 0.1325, 0.7666], ["N", 0.7043, 0.5665, 0.7131], ["O", 0.2096, 0.7234, 0.9162], ["Hf", 0.6523, 0.371, 0.8202], ["O", 0.6841, 0.3406, 0.9601], ["Y", 0.0916, 0.0236, 0.8736], ["N", 0.0541, 0.3775, 0.8991], ["N", 0.3269, 0.0104, 0.8718], ["Y", 0.6906, 0.2053, 0.6856], ["Hf", 0.509, 0.5952, 0.8723], ["N", 0.9309, 0.575, 0.7617], ["Hf", 0.5452, 0.0346, 0.8715], ["Hf", 0.0251, 0.0085, 0.7995], ["N", 0.4143, 0.7905, 0.875], ["Y", 0.9611, 0.1825, 0.9296], ["O", 0.5014, 0.9895, 0.9152], ["O", 0.0264, 0.6177, 0.861], ["N", 0.0044, 0.6695, 0.6424], ["Hf", 0.8755, 0.7109, 0.7378], ["O", 0.3126, 0.3793, 0.7631], ["Y", 0.8561, 0.9881, 0.6737], ["O", 0.0735, 0.4303, 0.7822], ["O", 0.8764, 0.8372, 0.7764], ["O", 0.3915, 0.5359, 0.9116], ["Hf", 0.2114, 0.7827, 0.8742], ["Y", 0.8635, 0.6797, 0.8663], ["O", 0.4363, 0.6347, 0.7904], ["O", 0.4864, 0.0334, 0.9647], ["Y", 0.4867, 0.7857, 0.9273], ["Y", 0.4628, 0.3191, 0.6829], ["O", 0.28, 0.7298, 0.7479], ["Hf", 0.3328, 0.3294, 0.9354], ["Hf", 0.9445, 0.4139, 0.745], ["O", 0.9717, 0.1626, 0.708], ["N", 0.0384, 0.8283, 0.9012], ["Hf", 0.6239, 0.6798, 0.6953], ["Y", 0.8485, 0.8539, 0.9305], ["Hf", 0.9613, 0.2513, 0.806], ["Y", 0.1654, 0.6806, 0.7019], ["O", 0.8017, 0.1571, 0.9615], ["Y", 0.4619, 0.9422, 0.7378], ["Y", 0.3122, 0.9935, 0.9344], ["Y", 0.4823, 0.8524, 0.6712], ["Hf", 0.6562, 0.1688, 0.9389], ["Hf", 0.8905, 0.3778, 0.881], ["O", 0.4781, 0.0792, 0.775], ["Y", 0.8446, 0.5583, 0.6776], ["N", 0.7791, 0.2893, 0.8082], ["O", 0.52, 0.5169, 0.661], ["Y", 0.1893, 0.5213, 0.9348], ["O", 0.8086, 0.2092, 0.7537], ["O", 0.2496, 0.249, 0.8897], ["O", 0.3332, 0.1466, 0.6562], ["N", 0.0221, 0.7633, 0.7069], ["O", 0.2337, 0.7626, 0.8253], ["O", 0.4957, 0.4692, 0.9596], ["Hf", 0.4107, 0.7444, 0.8318], ["N", 0.2683, 0.1866, 0.7167], ["O", 0.6682, 0.3572, 0.6569], ["O", 0.174, 0.3489, 0.6558], ["O", 0.6029, 0.7434, 0.8402], ["O", 0.651, 0.007, 0.7076], ["O", 0.4607, 0.6723, 0.7169], ["O", 0.9281, 0.0228, 0.8982], ["O", 0.8129, 0.5598, 0.8259], ["O", 0.8183, 0.039, 0.8085], ["O", 0.9973, 0.3739, 0.8426], ["O", 0.8521, 0.5185, 0.9051], ["Y", 0.6751, 0.7901, 0.7948], ["O", 0.0182, 0.5269, 0.9589], ["Hf", 0.3288, 0.5814, 0.7501], ["Y", 0.3749, 0.4058, 0.8101], ["N", 0.524, 0.9696, 0.8275], ["O", 0.8438, 0.6708, 0.9569], ["O", 0.6102, 0.2418, 0.8591], ["O", 0.5484, 0.0495, 0.6532], ["N", 0.5466, 0.453, 0.8548], ["Y", 0.4319, 0.237, 0.7541], ["Hf", 0.6563, 0.0831, 0.7943], ["Hf", 0.1564, 0.3534, 0.8627], ["O", 0.6933, 0.6766, 0.8994], ["O", 0.3303, 0.8973, 0.6981], ["O", 0.5581, 0.4056, 0.7866], ["N", 0.3214, 0.5222, 0.8466], ["N", 0.7958, 0.8549, 0.7162], ["N", 0.9157, 0.4222, 0.6983], ["Hf", 0.1515, 0.2526, 0.7365], ["O", 0.1477, 0.8381, 0.962], ["Y", 0.0064, 0.5687, 0.8091], ["O", 0.3084, 0.1615, 0.959], ["Y", 0.1822, 0.9892, 0.6878], ["Y", 0.3291, 0.9976, 0.8139], ["Y", 0.6651, 0.4878, 0.9306], ["N", 0.1716, 0.3304, 0.9557], ["N", 0.6575, 0.8108, 0.6591], ["O", 0.4909, 0.2784, 0.9141], ["O", 0.2865, 0.6757, 0.6576]]}, "structure_after_r2scan": {"lattice_angstrom": [[9.567, 5.524, 0.0], [-9.567, 5.524, 0.0], [0.0, 0.0, 45.554]], "sites_fractional": [["Ga", 0.0013, 0.5193, 0.6147], ["Ga", 0.1492, 0.8124, 0.6153], ["Ga", 0.0084, 0.0021, 0.6151], ["Ga", 0.1726, 0.3396, 0.616], ["Ga", 0.3267, 0.6635, 0.6159], ["Ga", 0.3304, 0.161, 0.616], ["Ga", 0.5063, 0.5053, 0.6196], ["Ga", 0.6658, 0.8272, 0.6183], ["Ga", 0.5035, 0.005, 0.6149], ["Ga", 0.664, 0.3344, 0.6156], ["Ga", 0.8526, 0.6702, 0.6138], ["Ga", 0.839, 0.1749, 0.616], ["N", 0.171, 0.6657, 0.5981], ["N", 0.3268, 0.9904, 0.6031], ["N", 0.1695, 0.1714, 0.6018], ["N", 0.342, 0.5046, 0.6028], ["N", 0.5014, 0.833, 0.6031], ["N", 0.4965, 0.3331, 0.6031], ["N", 0.6756, 0.666, 0.6034], ["N", 0.8356, 0.0025, 0.6042], ["N", 0.671, 0.1715, 0.6016], ["N", 0.8258, 0.4932, 0.5993], ["N", 0.0036, 0.841, 0.5986], ["N", 0.0042, 0.3445, 0.6031], ["Ga", 0.1676, 0.6668, 0.5571], ["Ga", 0.3315, 0.9978, 0.5596], ["Ga", 0.1672, 0.1674, 0.559], ["Ga", 0.3352, 0.5011, 0.5597], ["Ga", 0.4999, 0.8328, 0.5598], ["Ga", 0.4996, 0.3342, 0.5598], ["Ga", 0.6676, 0.666, 0.5599], ["Ga", 0.8332, 0.9996, 0.56], ["Ga", 0.6677, 0.168, 0.5588], ["Ga", 0.8321, 0.4986, 0.5577], ["Ga", 0.0006, 0.8344, 0.5573], ["Ga", 0.0009, 0.3357, 0.5596], ["N", 0.0, 0.5, 0.5449], ["N", 0.1667, 0.8333, 0.5449], ["N", 0.0, 0.0, 0.5449], ["N", 0.1667, 0.3333, 0.5449], ["N", 0.3333, 0.6667, 0.5449], ["N", 0.3333, 0.1667, 0.5449], ["N", 0.5, 0.5, 0.5449], ["N", 0.6667, 0.8333, 0.5449], ["N", 0.5, 0.0, 0.5449], ["N", 0.6667, 0.3333, 0.5449], ["N", 0.8333, 0.6667, 0.5449], ["N", 0.8333, 0.1667, 0.5449], ["Ga", 0.0, 0.5, 0.5019], ["Ga", 0.1667, 0.8333, 0.5019], ["Ga", 0.0, 0.0, 0.5019], ["Ga", 0.1667, 0.3333, 0.5019], ["Ga", 0.3333, 0.6667, 0.5019], ["Ga", 0.3333, 0.1667, 0.5019], ["Ga", 0.5, 0.5, 0.5019], ["Ga", 0.6667, 0.8333, 0.5019], ["Ga", 0.5, 0.0, 0.5019], ["Ga", 0.6667, 0.3333, 0.5019], ["Ga", 0.8333, 0.6667, 0.5019], ["Ga", 0.8333, 0.1667, 0.5019], ["N", 0.1667, 0.6667, 0.4878], ["N", 0.3333, 1.0, 0.4878], ["N", 0.1667, 0.1667, 0.4878], ["N", 0.3333, 0.5, 0.4878], ["N", 0.5, 0.8333, 0.4878], ["N", 0.5, 0.3333, 0.4878], ["N", 0.6667, 0.6667, 0.4878], ["N", 0.8333, 1.0, 0.4878], ["N", 0.6667, 0.1667, 0.4878], ["N", 0.8333, 0.5, 0.4878], ["N", 0.0, 0.8333, 0.4878], ["N", 1.0, 0.3333, 0.4878], ["Ga", 0.1667, 0.6667, 0.4449], ["Ga", 0.3333, 1.0, 0.4449], ["Ga", 0.1667, 0.1667, 0.4449], ["Ga", 0.3333, 0.5, 0.4449], ["Ga", 0.5, 0.8333, 0.4449], ["Ga", 0.5, 0.3333, 0.4449], ["Ga", 0.6667, 0.6667, 0.4449], ["Ga", 0.8333, 1.0, 0.4449], ["Ga", 0.6667, 0.1667, 0.4449], ["Ga", 0.8333, 0.5, 0.4449], ["Ga", 0.0, 0.8333, 0.4449], ["Ga", 1.0, 0.3333, 0.4449], ["N", 0.0, 0.5, 0.4308], ["N", 0.1667, 0.8333, 0.4308], ["N", 0.0, 0.0, 0.4308], ["N", 0.1667, 0.3333, 0.4308], ["N", 0.3333, 0.6667, 0.4308], ["N", 0.3333, 0.1667, 0.4308], ["N", 0.5, 0.5, 0.4308], ["N", 0.6667, 0.8333, 0.4308], ["N", 0.5, 0.0, 0.4308], ["N", 0.6667, 0.3333, 0.4308], ["N", 0.8333, 0.6667, 0.4308], ["N", 0.8333, 0.1667, 0.4308], ["Ga", 0.0, 0.5, 0.3879], ["Ga", 0.1667, 0.8333, 0.3879], ["Ga", 0.0, 0.0, 0.3879], ["Ga", 0.1667, 0.3333, 0.3879], ["Ga", 0.3333, 0.6667, 0.3879], ["Ga", 0.3333, 0.1667, 0.3879], ["Ga", 0.5, 0.5, 0.3879], ["Ga", 0.6667, 0.8333, 0.3879], ["Ga", 0.5, 0.0, 0.3879], ["Ga", 0.6667, 0.3333, 0.3879], ["Ga", 0.8333, 0.6667, 0.3879], ["Ga", 0.8333, 0.1667, 0.3879], ["N", 0.1667, 0.6667, 0.3738], ["N", 0.3333, 1.0, 0.3738], ["N", 0.1667, 0.1667, 0.3738], ["N", 0.3333, 0.5, 0.3738], ["N", 0.5, 0.8333, 0.3738], ["N", 0.5, 0.3333, 0.3738], ["N", 0.6667, 0.6667, 0.3738], ["N", 0.8333, 1.0, 0.3738], ["N", 0.6667, 0.1667, 0.3738], ["N", 0.8333, 0.5, 0.3738], ["N", 0.0, 0.8333, 0.3738], ["N", 1.0, 0.3333, 0.3738], ["H", 0.3333, 1.0, 0.3514], ["H", 0.1667, 0.1667, 0.3514], ["H", 0.3333, 0.5, 0.3514], ["H", 0.5, 0.8333, 0.3514], ["H", 0.6667, 0.6667, 0.3514], ["H", 0.6667, 0.1667, 0.3514], ["H", 0.8333, 0.5, 0.3514], ["H", 0.0, 0.8333, 0.3514], ["H", 1.0, 0.3333, 0.3514], ["Ga", 0.0007, 0.4999, 0.9999], ["Ga", 0.1622, 0.8309, 0.0021], ["Ga", 0.9992, 0.0034, 0.9994], ["Ga", 0.1661, 0.3299, 0.9988], ["Ga", 0.3377, 0.67, 0.0012], ["Ga", 0.3283, 0.1605, 0.0004], ["Ga", 0.4979, 0.4946, 0.0001], ["Ga", 0.6678, 0.8345, 0.998], ["Ga", 0.4985, 0.0032, 0.003], ["Ga", 0.6681, 0.3328, 0.0004], ["Ga", 0.8326, 0.6659, 0.9996], ["Ga", 0.828, 0.164, 0.0006], ["N", 0.1678, 0.6658, 0.0145], ["N", 0.328, 0.9967, 0.0155], ["N", 0.1655, 0.1659, 0.0146], ["N", 0.3333, 0.4986, 0.0138], ["N", 0.5042, 0.8371, 0.0142], ["N", 0.4985, 0.328, 0.014], ["N", 0.6647, 0.6647, 0.0127], ["N", 0.8306, 0.9993, 0.0141], ["N", 0.6674, 0.1688, 0.0155], ["N", 0.8348, 0.5017, 0.0139], ["N", 0.9951, 0.8335, 0.014], ["N", 0.9987, 0.3314, 0.0131], ["Ga", 0.1669, 0.6664, 0.0572], ["Ga", 0.3324, 0.0, 0.0577], ["Ga", 0.1663, 0.1667, 0.0569], ["Ga", 0.3331, 0.4992, 0.0567], ["Ga", 0.5013, 0.8339, 0.057], ["Ga", 0.4997, 0.3323, 0.0568], ["Ga", 0.6665, 0.6667, 0.0563], ["Ga", 0.8328, 0.9997, 0.0567], ["Ga", 0.6674, 0.1675, 0.0576], ["Ga", 0.8338, 0.5005, 0.0568], ["Ga", 0.9988, 0.8337, 0.0569], ["Ga", 0.0002, 0.333, 0.0564], ["N", 0.0, 0.5, 0.0711], ["N", 0.1667, 0.8333, 0.0711], ["N", 0.0, 0.0, 0.0711], ["N", 0.1667, 0.3333, 0.0711], ["N", 0.3333, 0.6667, 0.0711], ["N", 0.3333, 0.1667, 0.0711], ["N", 0.5, 0.5, 0.0711], ["N", 0.6667, 0.8333, 0.0711], ["N", 0.5, 0.0, 0.0711], ["N", 0.6667, 0.3333, 0.0711], ["N", 0.8333, 0.6667, 0.0711], ["N", 0.8333, 0.1667, 0.0711], ["Ga", 0.0, 0.5, 0.114], ["Ga", 0.1667, 0.8333, 0.114], ["Ga", 0.0, 0.0, 0.114], ["Ga", 0.1667, 0.3333, 0.114], ["Ga", 0.3333, 0.6667, 0.114], ["Ga", 0.3333, 0.1667, 0.114], ["Ga", 0.5, 0.5, 0.114], ["Ga", 0.6667, 0.8333, 0.114], ["Ga", 0.5, 0.0, 0.114], ["Ga", 0.6667, 0.3333, 0.114], ["Ga", 0.8333, 0.6667, 0.114], ["Ga", 0.8333, 0.1667, 0.114], ["N", 0.1667, 0.6667, 0.1281], ["N", 0.3333, 1.0, 0.1281], ["N", 0.1667, 0.1667, 0.1281], ["N", 0.3333, 0.5, 0.1281], ["N", 0.5, 0.8333, 0.1281], ["N", 0.5, 0.3333, 0.1281], ["N", 0.6667, 0.6667, 0.1281], ["N", 0.8333, 1.0, 0.1281], ["N", 0.6667, 0.1667, 0.1281], ["N", 0.8333, 0.5, 0.1281], ["N", 0.0, 0.8333, 0.1281], ["N", 1.0, 0.3333, 0.1281], ["Ga", 0.1667, 0.6667, 0.171], ["Ga", 0.3333, 1.0, 0.171], ["Ga", 0.1667, 0.1667, 0.171], ["Ga", 0.3333, 0.5, 0.171], ["Ga", 0.5, 0.8333, 0.171], ["Ga", 0.5, 0.3333, 0.171], ["Ga", 0.6667, 0.6667, 0.171], ["Ga", 0.8333, 1.0, 0.171], ["Ga", 0.6667, 0.1667, 0.171], ["Ga", 0.8333, 0.5, 0.171], ["Ga", 0.0, 0.8333, 0.171], ["Ga", 1.0, 0.3333, 0.171], ["N", 0.0, 0.5, 0.1851], ["N", 0.1667, 0.8333, 0.1851], ["N", 0.0, 0.0, 0.1851], ["N", 0.1667, 0.3333, 0.1851], ["N", 0.3333, 0.6667, 0.1851], ["N", 0.3333, 0.1667, 0.1851], ["N", 0.5, 0.5, 0.1851], ["N", 0.6667, 0.8333, 0.1851], ["N", 0.5, 0.0, 0.1851], ["N", 0.6667, 0.3333, 0.1851], ["N", 0.8333, 0.6667, 0.1851], ["N", 0.8333, 0.1667, 0.1851], ["Ga", 0.0, 0.5, 0.2281], ["Ga", 0.1667, 0.8333, 0.2281], ["Ga", 0.0, 0.0, 0.2281], ["Ga", 0.1667, 0.3333, 0.2281], ["Ga", 0.3333, 0.6667, 0.2281], ["Ga", 0.3333, 0.1667, 0.2281], ["Ga", 0.5, 0.5, 0.2281], ["Ga", 0.6667, 0.8333, 0.2281], ["Ga", 0.5, 0.0, 0.2281], ["Ga", 0.6667, 0.3333, 0.2281], ["Ga", 0.8333, 0.6667, 0.2281], ["Ga", 0.8333, 0.1667, 0.2281], ["N", 0.1667, 0.6667, 0.2421], ["N", 0.3333, 1.0, 0.2421], ["N", 0.1667, 0.1667, 0.2421], ["N", 0.3333, 0.5, 0.2421], ["N", 0.5, 0.8333, 0.2421], ["N", 0.5, 0.3333, 0.2421], ["N", 0.6667, 0.6667, 0.2421], ["N", 0.8333, 1.0, 0.2421], ["N", 0.6667, 0.1667, 0.2421], ["N", 0.8333, 0.5, 0.2421], ["N", 0.0, 0.8333, 0.2421], ["N", 1.0, 0.3333, 0.2421], ["H", 0.3333, 1.0, 0.2645], ["H", 0.1667, 0.1667, 0.2645], ["H", 0.3333, 0.5, 0.2645], ["H", 0.5, 0.8333, 0.2645], ["H", 0.6667, 0.6667, 0.2645], ["H", 0.6667, 0.1667, 0.2645], ["H", 0.8333, 0.5, 0.2645], ["H", 0.0, 0.8333, 0.2645], ["H", 1.0, 0.3333, 0.2645], ["N", 0.0985, 0.1992, 0.8285], ["N", 0.7302, 0.1935, 0.8922], ["Hf", 0.4342, 0.2216, 0.8745], ["O", 0.9819, 0.0158, 0.9598], ["O", 0.2219, 0.0648, 0.7858], ["Hf", 0.0117, 0.673, 0.9344], ["O", 0.6761, 0.8285, 0.9573], ["Hf", 0.8036, 0.0075, 0.7423], ["O", 0.0029, 0.8811, 0.8357], ["N", 0.1539, 0.4408, 0.7243], ["N", 0.6321, 0.9215, 0.7677], ["O", 0.3049, 0.1636, 0.8402], ["O", 0.5384, 0.2012, 0.717], ["O", 0.8624, 0.189, 0.6577], ["Hf", 0.0389, 0.3385, 0.6842], ["O", 0.3606, 0.6817, 0.9612], ["O", 0.0231, 0.9808, 0.6554], ["O", 0.0135, 0.1309, 0.7667], ["N", 0.7007, 0.5598, 0.7139], ["O", 0.1981, 0.7074, 0.9165], ["Hf", 0.6632, 0.3709, 0.8245], ["O", 0.6933, 0.3405, 0.96], ["Y", 0.0994, 0.0141, 0.8741], ["N", 0.0482, 0.3655, 0.9], ["N", 0.3305, 0.9823, 0.8778], ["Y", 0.6884, 0.1962, 0.6854], ["Hf", 0.5104, 0.5641, 0.8731], ["N", 0.9543, 0.5822, 0.7586], ["Hf", 0.5409, 0.0021, 0.872], ["Hf", 0.0308, 0.0119, 0.8012], ["N", 0.4022, 0.7606, 0.8756], ["Y", 0.9673, 0.1751, 0.9315], ["O", 0.5253, 0.9632, 0.9167], ["O", 0.0147, 0.6061, 0.8598], ["N", 0.9991, 0.6667, 0.6423], ["Hf", 0.8694, 0.711, 0.7383], ["O", 0.3191, 0.3746, 0.7625], ["Y", 0.8508, 0.9859, 0.6753], ["O", 0.0837, 0.435, 0.7831], ["O", 0.8755, 0.8451, 0.7757], ["O", 0.3859, 0.5127, 0.9115], ["Hf", 0.2105, 0.7633, 0.8747], ["Y", 0.8567, 0.6734, 0.8657], ["O", 0.4437, 0.6315, 0.7918], ["O", 0.4921, 0.0418, 0.9643], ["Y", 0.5071, 0.7579, 0.9269], ["Y", 0.4638, 0.3134, 0.6835], ["O", 0.2916, 0.7302, 0.7535], ["Hf", 0.3275, 0.313, 0.9374], ["Hf", 0.9481, 0.4058, 0.7459], ["O", 0.9743, 0.1632, 0.7089], ["N", 0.0246, 0.8137, 0.9012], ["Hf", 0.6212, 0.6746, 0.6958], ["Y", 0.8567, 0.8489, 0.9302], ["Hf", 0.9646, 0.256, 0.8064], ["Y", 0.1495, 0.6798, 0.7143], ["O", 0.8005, 0.1565, 0.9595], ["Y", 0.4729, 0.9393, 0.7404], ["Y", 0.3196, 0.9759, 0.9342], ["Y", 0.4654, 0.835, 0.6742], ["Hf", 0.6523, 0.1667, 0.9356], ["Hf", 0.8993, 0.3808, 0.8789], ["O", 0.4822, 0.0691, 0.7785], ["Y", 0.8457, 0.5533, 0.6787], ["N", 0.7926, 0.2914, 0.8157], ["O", 0.5217, 0.5111, 0.6611], ["Y", 0.192, 0.5163, 0.9349], ["O", 0.8234, 0.2091, 0.7621], ["O", 0.2543, 0.233, 0.8941], ["O", 0.3341, 0.1438, 0.656], ["N", 0.0139, 0.7664, 0.7074], ["O", 0.2381, 0.7547, 0.826], ["O", 0.4969, 0.4589, 0.9597], ["Hf", 0.402, 0.7154, 0.8321], ["N", 0.2675, 0.1795, 0.7162], ["O", 0.6691, 0.3522, 0.6572], ["O", 0.1728, 0.3479, 0.6558], ["O", 0.6115, 0.7118, 0.8434], ["O", 0.6661, 0.0131, 0.7104], ["O", 0.4613, 0.6735, 0.7179], ["O", 0.935, 0.0225, 0.8983], ["O", 0.8144, 0.5683, 0.8221], ["O", 0.8285, 0.0373, 0.8096], ["O", 0.0266, 0.3891, 0.8427], ["O", 0.8547, 0.5112, 0.9056], ["Y", 0.6817, 0.7979, 0.7998], ["O", 0.0218, 0.5197, 0.9594], ["Hf", 0.3356, 0.5779, 0.7527], ["Y", 0.337, 0.349, 0.8105], ["N", 0.5394, 0.9295, 0.8285], ["O", 0.8399, 0.6605, 0.9571], ["O", 0.5403, 0.1655, 0.845], ["O", 0.5413, 0.0331, 0.6545], ["N", 0.5825, 0.4287, 0.8638], ["Y", 0.4237, 0.2165, 0.7543], ["Hf", 0.6596, 0.0771, 0.7984], ["Hf", 0.156, 0.3379, 0.8645], ["O", 0.6809, 0.6739, 0.9028], ["O", 0.3229, 0.8839, 0.7022], ["O", 0.5252, 0.3433, 0.7944], ["N", 0.332, 0.4891, 0.8465], ["N", 0.7932, 0.8482, 0.7168], ["N", 0.9104, 0.413, 0.6998], ["Hf", 0.1545, 0.2497, 0.7362], ["O", 0.1465, 0.8293, 0.9618], ["Y", 0.0138, 0.5734, 0.809], ["O", 0.3008, 0.1442, 0.9597], ["Y", 0.1808, 0.9826, 0.687], ["Y", 0.3387, 0.0027, 0.8182], ["Y", 0.6636, 0.4751, 0.9297], ["N", 0.1737, 0.3257, 0.957], ["N", 0.6524, 0.8073, 0.6599], ["O", 0.497, 0.2359, 0.9177], ["O", 0.2878, 0.673, 0.6549]]}, "definitions": "The barrier for holes is the channel's valence edge less the insulator's, and that for electrons is the insulator's conduction edge less the channel's. By our own rule, the glass's valence edge passes over one filled level for every 20 anions, which in oxides usually puts it 0.2 to 0.7 eV under the highest, and with nitrogen can put it further. Its conduction edge passes over up to as many empty levels that are spread over fewer than ten atoms.", "run_times": ["r²SCAN and HSE06 on the channel's crystal (4 atoms): 11 s on 16 vCPUs (Intel Xeon).", "melt, quench and vibrations of the glass with PET-MAD, 6 runs (101 atoms): 1,711 to 2,421 s each on 4 vCPUs (AMD EPYC).", "r²SCAN relaxation of the glass in the DFT code, 6 runs (101 atoms): 161 to 929 s each on 16 vCPUs (AMD EPYC, Intel Xeon).", "levels of the glass in the DFT code, once with HSE06 and twice with dielectric-dependent PBE0, 6 runs (101 atoms): 604 to 1,437 s each on 16 vCPUs (AMD EPYC, Intel Xeon).", "melt and quench of the insulator on the channel with PET-MAD, 10 runs (282 atoms): 1,095 to 2,235 s each on 16 vCPUs (AMD EPYC, Intel Xeon).", "r²SCAN relaxation of the stack in the DFT code, 10 runs (372 atoms): 443 to 841 s each on 16 vCPUs (AMD EPYC, Intel Xeon)."]}